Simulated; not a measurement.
{"formula": "Ca3(SeO4)(TeO3)2", "space_group": "P2_1", "property": "Bader charges", "method": {"name": "r²SCAN, with Bader's analysis of the density", "program": "our DFT code", "known_error": "In our tests on over 100 crystals, our DFT code's and VASP's mean charges of an element differed by 0.01 e in the median, and by about 0.3 e at most, in perchlorates, where our DFT code's match a calculation with all the electrons."}, "notes": ["Sites are numbered by element in the order of the structure's list, and are given only where an element's atoms differ by 0.05 e or more.", "A Bader charge is not an oxidation state: in a salt it's usually smaller, and in an alloy it also counts how the atoms share the space.", "Our own script averages the atoms' charges, and gives any maximum of the density on a bond between two like atoms of a non-metal or metalloid to those atoms.", "The values leave out spin–orbit coupling.", "The remaining notes are on the crystal's structure and ground state.", "The gap in r²SCAN is typically 20 to 30% too narrow, by our tests."], "values": {"mean_charges_e": {"Ca": 1.65, "Te": 2.34, "Se": 2.99, "O": -1.26}, "charges_of_unlike_sites_e": {"O1": -1.3, "O2": -1.31, "O3": -1.32, "O4": -1.31, "O5": -1.17, "O6": -1.33, "O7": -1.18, "O8": -1.34, "O9": -1.18, "O10": -1.18}, "mean_basin_volumes_Å3": {"Ca": 12.3, "Te": 21.0, "Se": 8.2, "O": 16.3}}, "structure": {"cell": {"a": 8.39, "b": 5.62, "c": 11.168, "beta": 108.38}, "sites": [["Ca", "2a", 0.0094, 0, 0.1328], ["Ca", "2a", 0.0405, 0.4331, 0.3934], ["Ca", "2a", 0.3239, 0.4759, 0.1996], ["Te", "2a", 0.2649, 0.9856, 0.952], ["Te", "2a", 0.2945, 0.9595, 0.4346], ["Se", "2a", 0.3498, 0.4757, 0.7196], ["O", "2a", 0.0863, 0.8832, 0.8157], ["O", "2a", 0.123, 0.063, 0.4944], ["O", "2a", 0.1607, 0.2282, 0.0181], ["O", "2a", 0.1787, 0.7299, 0.3176], ["O", "2a", 0.2134, 0.3708, 0.7843], ["O", "2a", 0.2139, 0.753, 0.0541], ["O", "2a", 0.252, 0.5935, 0.5806], ["O", "2a", 0.2411, 0.2015, 0.3126], ["O", "2a", 0.4662, 0.6826, 0.8113], ["O", "2a", 0.4688, 0.2561, 0.6997]], "relaxed_in": "r²SCAN", "starting_structure": "a calculated one from the Open Quantum Materials Database"}, "ground_state": {"method": "r²SCAN", "program": "our DFT code", "energy_above_hull_meV_per_atom": 21, "magnetic_order": "none"}, "run_times": {"this_property": ["Our DFT code, r²SCAN single point with Bader charges (32 atoms, 96 k-points): 34 s on 16 vCPUs (AMD EPYC)."]}}